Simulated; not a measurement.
{"formula": "HfZrO4", "space_group": "P2_1", "property": "a dopant's or impurity's charge states, levels and formation energy", "of": {"defect": "Pb on Zr's site"}, "series": ["Guests on Zr's site in HfZrO4 (P2_1)", "Pb on Zr's site in different crystals"], "results": {"r²SCAN": {"method": {"name": "r²SCAN supercell at one k-point, searched from several starting structures in PBEsol, corrected for its size, and set against HSE06's band edges, with the energies of the states that are stable or nearly so from a larger supercell of 192 atoms", "program": "VASP 6.6.1 for the supercells and the alignment of the band edges, and our DFT code for the host's permittivities, gap in HSE06 and competing phases, with our own scripts for the search, the relaxations and the size correction", "known_error": "As it's run here, against 16 measured levels of s and p elements on a site (12 in Si or Ge), this method was 0.09 eV off on average, or 7% of the gap (34% at worst), where guessing mid-gap is 31% off. That passed our mark. It gave no value for 2 more. The tests of the method as it's run here weren't blind: the calculation, and our rules for which values count, were refined after results on those cases had been seen, though nothing was fitted to them. Formation energies were checked only for 8 interstitial 3d metals in Si, and were 0.43 eV (16%) from measured ones on average, and mostly too low.", "formation_energies": "They are VASP's, all lowered by 0.07 eV, which is our DFT code's difference from it on single points at a charge of 0, each with its own elements. That is because VASP's PAW files here are lighter. At a charge of −2 the shifted energy still lies about 0.15 eV below our DFT code's."}, "values": {"host_band_gap_in_HSE06_eV": 5.71, "stable_charges": [0, -2], "further_charges_may_be_stable": true, "transition_levels": [{"charges": "0/-2", "above_valence_band_eV": 2.96, "below_conduction_band_eV": 2.75}], "formation_energy_with_fermi_level_at_valence_band_top_eV": {"0": 0.99, "-1": 4.07, "-2": 6.91}, "formation_energy_with_fermi_level_in_mid_gap_eV": 0.99, "growth_for_these_energies": {"favours_the_defect": "most", "chemical_potentials_from_elements_at_0_K_eV": {"Pb": -1.39, "Zr": -9.04}, "in_equilibrium_with": ["the phases into which the crystal would decompose, in its place", "O₂ gas at 1000 K and 1 bar", "solid PbO from the Materials Project", "solid ZrO₂ from the Materials Project"]}, "capture_of_a_carrier": {"charge_before": -1, "captures": "electron", "zero_phonon_line_eV": 2.87, "relaxation_energy_eV": 0.92, "mean_phonon_energy_meV": 67, "huang_rhys_factor": 13.7, "classical_barrier_to_nonradiative_capture_eV": 1.03, "emission_peak_if_radiative_eV": 1.95, "emission_width_at_300_K_eV": 0.63}}, "bader_charges": {"method": "Bader's partition of r²SCAN's density in our DFT code, on VASP's structures and spins, in units of e. They are usually much smaller than formal charges.", "by_the_cell's_charge": {"+2": {"guest": 2.19, "atom_that_it_replaces": 2.69, "nearest_neighbours": [{"element": "O", "count": 6, "mean_charge": -1.28, "in_the_perfect_crystal": -1.36}]}, "0": {"guest": 2.22, "atom_that_it_replaces": 2.69, "nearest_neighbours": [{"element": "O", "count": 7, "mean_charge": -1.29, "in_the_perfect_crystal": -1.36}]}, "−2": {"guest": 1.43, "atom_that_it_replaces": 2.69, "nearest_neighbours": [{"element": "O", "count": 7, "mean_charge": -1.33, "in_the_perfect_crystal": -1.36}]}}}, "second_code": {"method": "Our DFT code repeated the stable states in r²SCAN as single points on VASP's structures and spins, with its own PAW files and its own energies of the elements. It then searched each for a lower electronic state, with the spin free and the atoms held. The structures, the band edges, any change in a larger supercell and any hydrogen-like estimate are taken from the first calculation, so those aren't checked.", "levels_above_valence_band": {"(0/−2)": {"VASP_eV": 2.96, "dft_eV": 3.03, "difference_as_percent_of_the_gap": 1.3}}, "formation_energy_from_the_elements_in_mid_gap": {"VASP_eV": 8.71, "dft_eV": 8.64, "difference_as_percent": -0.8}, "search_by_charge": {"+2": "It found no state more than 0.05 eV lower.", "0": "It found no state more than 0.05 eV lower.", "−2": "It found no state more than 0.05 eV lower."}}, "g0w0": {"method": "Our DFT code ran G₀W₀ from r²SCAN, without spin–orbit coupling, on the host's own cell, with a k-mesh of 3×3×3, and on the defect's closed shells, with the supercell's 96 sites and one k-point. A closed shell's quasiparticle gives the level with the atoms held, and our own code corrects that for the cell's size, taking its charge as a point. VASP's energy of the relaxation that follows is added where an electron leaves, and subtracted where one arrives. A level that takes several electrons at once is the mean of its steps. These levels weren't converged in the cell's size or checked against measurements, and a d or f level can depend strongly on the functional from which G₀W₀ starts.", "host's_gap_eV": 6.01, "levels": {"(0/−2)": {"r²SCAN's_level_as_percent_of_HSE06's_gap": 52, "G₀W₀'s_level_above_its_valence_band_eV": 2.9, "as_percent_of_its_gap": 48, "steps": [{"from_charge": 0, "to_charge": -1, "G₀W₀'s_level_with_the_atoms_held_eV": 4.2, "r²SCAN's_relaxation_energy_eV": 1.08, "change_in_a_larger_supercell_eV": -0.03}, {"from_charge": -2, "to_charge": -1, "G₀W₀'s_level_with_the_atoms_held_eV": 1.95, "r²SCAN's_relaxation_energy_eV": 0.82, "change_in_a_larger_supercell_eV": -0.05}]}}}}, "HSE06": {"method": {"name": "HSE06 supercell at one k-point, with the atoms relaxed from where r²SCAN left them after a search in PBEsol, and corrected for its size, with r²SCAN's changes of energy in a larger supercell of 192 atoms", "program": "Our DFT code, after the semilocal runs in VASP 6.6.1, with our own scripts for the search, the relaxations and the size correction", "known_error": "As it's run here, against 18 measured levels of s and p elements on a site (13 in Si or Ge), this method was 0.08 eV off on average, or 9% of the gap (36% at worst), and mostly too high, where guessing mid-gap is 32% off. That passed our mark. The tests of the method as it's run here weren't blind: the calculation, and our rules for which values count, were refined after results on those cases had been seen, though nothing was fitted to them."}, "values": {"host_band_gap_eV": 5.74, "stable_charges": null, "transition_levels": [{"charges": "+2/0", "above_valence_band_eV": null, "below_conduction_band_eV": null}, {"charges": "0/-2", "above_valence_band_eV": 3.04, "below_conduction_band_eV": 2.7}]}}, "DD-RSH-CAM": {"method": {"name": "DD-RSH-CAM supercell at one k-point, with the atoms relaxed from where r²SCAN left them after a search in PBEsol, and corrected for its size, with r²SCAN's changes of energy in a larger supercell of 192 atoms", "program": "Our DFT code, after the semilocal runs in VASP 6.6.1, with our own scripts for the search, the relaxations and the size correction", "known_error": "As it's run here, against 16 measured levels of s and p elements on a site (13 in Si or Ge), this method was 0.10 eV off on average, or 10% of the gap (42% at worst), and mostly too high, where guessing mid-gap is 31% off. That passed our mark. It gave no value for 2 more. The tests of the method as it's run here weren't blind: the calculation, and our rules for which values count, were refined after results on those cases had been seen, though nothing was fitted to them."}, "values": {"host_band_gap_eV": 6.72, "stable_charges": null, "transition_levels": [{"charges": "+2/0", "above_valence_band_eV": null, "below_conduction_band_eV": null}, {"charges": "0/-2", "above_valence_band_eV": 3.72, "below_conduction_band_eV": 3.0}]}}}, "agreement": "This defect has no settled list of stable charges in HSE06 or DD-RSH-CAM, so the functionals aren't compared on those, or on whether it has donor or acceptor levels. The one level that can be compared is (0/−2): r²SCAN, HSE06 and DD-RSH-CAM put it 52%, 53% and 55% of the way up their gaps, and differ by 3% of the gap. Levels that aren't settled in HSE06 and DD-RSH-CAM are left out of this comparison, and may differ more. These results aren't independent: the hybrids start from r²SCAN's structures and spins, or from each other's, and try no other charge, and r²SCAN takes HSE06's band edges.", "formation_energy_from_the_elements_in_mid_gap": {"about": "The guest comes from its element at 0 K, and any atom that it replaces returns to its own, so no compound limits their chemical potentials. The Fermi level is in the middle of HSE06's gap, and each method has its own lowest charge there. The elements have r²SCAN's structures and magnetic orders in each method, but for weak moments and moves worth under 0.05 eV, and any change that r²SCAN found in a larger supercell is added in each. Unless it's noted otherwise, the r²SCAN and rev-vdW-DF2 values are VASP's, shifted by our DFT code's difference from it on single points in r²SCAN. The HSE06 value comes from the same code and supercells as its levels, with no dispersion forces. The rev-vdW-DF2 value comes from single points in VASP on r²SCAN's structures and spins, at each charge within 0.5 eV of the lowest in r²SCAN. HSE06's and rev-vdW-DF2's formation energies haven't been checked against measurements. The charge in mid-gap is 0 in r²SCAN, −2 in rev-vdW-DF2.", "r²SCAN": {"program": "VASP, shifted towards our DFT code", "charge": 0, "energy_eV": 8.64}, "HSE06": {"no_value": "It isn't settled in this method."}, "rev-vdW-DF2": {"program": "VASP, shifted towards our DFT code", "charge": -2, "energy_eV": 8.32}, "agreement": {"on_the_sign": "they agree", "spread_eV": 0.32, "spread_as_percent_of_the_mean_size": 4}}, "explaining_quantities": {"about": "These are for the first supercell, and the charges that came out stable, except those whose energy is only an estimate. Each functional relaxes from the last one's structure, and stops once it's predicted to gain under 8 meV more (16 in r²SCAN, after its first step), so distances may be a few hundredths of an Å off its own minimum, or still the last one's. One k-point can split bonds that should be equal, by as much as 6% for a soft centre in a narrow gap, and so a splitting of that size doesn't show a real distortion. A guest's move off its site may be false too. Orbitals are Kohn–Sham ones at the supercell's one k-point, which misses the band edges, and count from that functional's own valence-band top with no correction for the cell's charge, so they aren't transition levels. The nearest atoms needn't all be bonded.", "host_band_edges_on_r²SCAN's_structure_with_the_mean_potentials_aligned": {"r²SCAN": {"valence_band_top_eV": 0.0, "conduction_band_bottom_eV": 4.57}, "HSE06": {"valence_band_top_eV": -0.73, "conduction_band_bottom_eV": 4.98}}, "host_static_permittivity_in_r²SCAN_principal_values": [20.5, 24.6, 25.8], "r²SCAN": {"moments_and_shares": "within VASP's atomic spheres", "nearest_atoms_of_the_replaced_atom_Å": {"O": [2.04, 2.14, 2.14, 2.15, 2.17, 2.27, 2.27]}, "by_charge": {"+2": {"is_settled": false, "nearest_atoms_Å": {"O": [2.07, 2.1, 2.16, 2.16, 2.28, 2.29, 3.09]}, "guest_off_its_site_Å": 0.14, "largest_move_of_a_host_atom_Å": 0.87, "the_cell's_moment_μB": 0, "highest_filled_orbital": {"eV": -0.11, "percent_on_the_guest": 0}, "lowest_empty_orbital": {"eV": 2.61, "percent_on_the_guest": 31}}, "0": {"nearest_atoms_Å": {"O": [2.09, 2.16, 2.22, 2.22, 2.23, 2.3, 2.37]}, "guest_off_its_site_Å": 0.05, "largest_move_of_a_host_atom_Å": 0.12, "the_cell's_moment_μB": 0, "highest_filled_orbital": {"eV": -0.1, "percent_on_the_guest": 0}, "lowest_empty_orbital": {"eV": 2.85, "percent_on_the_guest": 37}}, "-2": {"no_atom_moved_in_this_functional": true, "nearest_atoms_Å": {"O": [2.26, 2.37, 2.42, 2.44, 2.49, 2.5, 2.52]}, "guest_off_its_site_Å": 0.1, "largest_move_of_a_host_atom_Å": 0.37, "the_cell's_moment_μB": 0, "highest_filled_orbital": {"eV": 1.66, "percent_on_the_guest": 33}, "lowest_empty_orbital": {"eV": 4.63, "percent_on_the_guest": 0}}}}, "HSE06": {"moments_and_shares": "Hirshfeld's and Voronoi's, in our DFT code", "nearest_atoms_of_the_replaced_atom_Å": {"O": [2.04, 2.13, 2.14, 2.15, 2.16, 2.25, 2.26]}, "by_charge": {"+2": {"is_settled": false, "nearest_atoms_Å": {"O": [2.06, 2.08, 2.13, 2.14, 2.28, 2.28, 3.08]}, "guest_off_its_site_Å": 0.14, "largest_move_of_a_host_atom_Å": 0.94, "the_cell's_moment_μB": 0, "highest_filled_orbital": {"eV": -0.12, "percent_on_the_guest": 0}, "lowest_empty_orbital": {"eV": 3.97, "percent_on_the_guest": 30}}, "0": {"is_settled": false, "nearest_atoms_Å": {"O": [2.08, 2.14, 2.2, 2.2, 2.21, 2.28, 2.37]}, "guest_off_its_site_Å": 0.05, "largest_move_of_a_host_atom_Å": 0.11, "the_cell's_moment_μB": 0, "highest_filled_orbital": {"eV": -0.11, "percent_on_the_guest": 0}, "lowest_empty_orbital": {"eV": 4.14, "percent_on_the_guest": 31}}, "-2": {"is_settled": false, "nearest_atoms_Å": {"O": [2.25, 2.37, 2.42, 2.44, 2.51, 2.52, 2.53]}, "guest_off_its_site_Å": 0.12, "largest_move_of_a_host_atom_Å": 0.38, "the_cell's_moment_μB": 0, "highest_filled_orbital": {"eV": 1.92, "percent_on_the_guest": 30}, "lowest_empty_orbital": {"eV": 5.81, "percent_on_the_guest": 0}}}}, "DD-RSH-CAM": {"moments_and_shares": "Hirshfeld's and Voronoi's, in our DFT code", "nearest_atoms_of_the_replaced_atom_Å": {"O": [2.03, 2.12, 2.12, 2.13, 2.16, 2.25, 2.29]}, "by_charge": {"+2": {"is_settled": false, "nearest_atoms_Å": {"O": [2.05, 2.06, 2.12, 2.13, 2.29, 2.29, 3.05]}, "guest_off_its_site_Å": 0.15, "largest_move_of_a_host_atom_Å": 0.98, "the_cell's_moment_μB": 0, "highest_filled_orbital": {"eV": -0.11, "percent_on_the_guest": 0}, "lowest_empty_orbital": {"eV": 5.04, "percent_on_the_guest": 30}}, "0": {"is_settled": false, "nearest_atoms_Å": {"O": [2.07, 2.13, 2.17, 2.18, 2.19, 2.27, 2.4]}, "guest_off_its_site_Å": 0.05, "largest_move_of_a_host_atom_Å": 0.1, "the_cell's_moment_μB": 0, "highest_filled_orbital": {"eV": -0.09, "percent_on_the_guest": 0}, "lowest_empty_orbital": {"eV": 5.25, "percent_on_the_guest": 31}}, "-2": {"is_settled": false, "nearest_atoms_Å": {"O": [2.25, 2.37, 2.41, 2.42, 2.51, 2.52, 2.56]}, "guest_off_its_site_Å": 0.12, "largest_move_of_a_host_atom_Å": 0.37, "the_cell's_moment_μB": 0, "highest_filled_orbital": {"eV": 2.23, "percent_on_the_guest": 32}, "lowest_empty_orbital": {"eV": 6.81, "percent_on_the_guest": 0}}}}}, "structure": {"host": {"relaxed_in": "r²SCAN", "relaxed_by": "our DFT code", "cell": {"a": 5.051, "b": 5.078, "c": 5.266, "beta": 90.03}, "sites": [["Hf", "2a", 0.2324, 0, 0.032], ["Zr", "2a", 0.234, 0.501, 0.4687], ["O", "2a", 0.0368, 0.2497, 0.7328], ["O", "2a", 0.0386, 0.7501, 0.7708], ["O", "2a", 0.428, 0.1385, 0.3663], ["O", "2a", 0.4337, 0.6431, 0.1328]], "starting_structure": "an ordered model of a disordered alloy, made by putting other elements into a structure from the Materials Project or the Crystallography Open Database and relaxing it with the learned potential PET-OMat"}, "defect_in_r²SCAN": {"supercell_vectors_Å": [[-0.005, 0.0, 10.532], [10.099, 0.0, 5.265], [-0.002, 10.155, 5.266]], "the_16_nearest_atoms_from_the_guest_by_charge_Å": {"+2, not settled": [["O", 1.78, 0.78, 0.72], ["O", -1.02, -1.24, 1.35], ["O", -1.14, 1.35, -1.24], ["O", 1.1, -1.71, -0.75], ["O", -0.99, 1.34, 1.55], ["O", -1.36, -1.22, -1.38], ["O", 1.67, -1.7, 1.96], ["O", 1.19, 0.93, -2.73], ["O", -3.27, 0.75, 0.73], ["Zr", -2.36, -2.5, 0.2], ["Hf", -2.38, 0.06, 2.53], ["Hf", 0.05, -2.48, -2.44], ["O", 1.01, 3.25, -0.74], ["Zr", -2.33, 2.6, 0.21], ["Hf", -2.31, 0.06, -2.77], ["Zr", 2.75, -2.48, 0.23]], "0": [["O", 1.75, 0.73, 0.88], ["O", -1.05, -1.24, 1.42], ["O", 1.01, 0.8, -1.81], ["O", 0.95, -1.93, -0.55], ["O", -1.43, 1.32, -1.1], ["O", -1.43, -1.27, -1.28], ["O", -1.06, 1.33, 1.65], ["O", 1.64, -1.77, 2.1], ["Hf", -0.04, -2.53, -2.32], ["O", 0.94, 3.27, -0.54], ["Hf", -0.05, 2.58, -2.3], ["Zr", -2.41, -2.52, 0.32], ["Zr", -2.4, 2.58, 0.34], ["O", -3.37, 0.73, 0.88], ["Hf", -2.39, 0.03, -2.65], ["Hf", -2.4, 0.04, 2.65]], "-2": [["O", 1.93, 0.8, 0.87], ["O", -1.22, -1.36, 1.51], ["O", 1.04, 0.91, -1.99], ["O", 0.9, -2.18, -0.64], ["O", -1.61, 1.41, -1.28], ["O", -1.57, -1.36, -1.39], ["O", -1.24, 1.4, 1.7], ["O", 1.56, -1.75, 2.03], ["O", 0.91, 3.3, -0.6], ["Hf", -0.12, -2.55, -2.36], ["Hf", -0.1, 2.58, -2.36], ["Zr", -2.45, -2.52, 0.28], ["Zr", -2.42, 2.55, 0.28], ["Hf", -2.46, 0.01, 2.61], ["O", 0.92, 0.74, 3.4], ["O", -3.43, 0.71, 0.82]]}}}, "notes": {"on all the methods": ["Charges from +2 to −2 were calculated, in a supercell of 96 atoms whose images lie 10.5 Å apart. There, at one mean-value k-point, away from Γ, VASP relaxed 72 defect structures with PBEsol, and then, with r²SCAN, the best at each charge that the defect held. A relaxation stops, often at its first step in the second functional, once it is predicted to gain under 4 meV more in the first or 8 meV in the second (16 after its first step), and that gain is counted. One that runs out of steps may have up to 50 meV left. The size correction (after Kumagai and Oba) uses a static permittivity of 20 to 26 by axis. Of the structures in PBEsol, 24 began from random distortions, at charges of +2, 0, −1 and −2, and nine of these came to no usable end. Where PBEsol left other forms near the best there, the lowest few were relaxed in r²SCAN too. Last, two in PBEsol began from the best structure of a nearby charge. That stage, with its finds carried to nearby charges, lowered the first supercell's own state by 0.61 eV at +2.", "Spin–orbit coupling is left out, and could move a level in the 6p shell of Pb by half an eV or more, though hardly one in its 6s shell.", "An electron that might trap itself beside it wasn't sought.", "This Pb has no valence electron left to give once the defect's charge is 0, so at +2 the further holes are on the host's atoms.", "Only the nearest neighbours are listed, so longer bonds may be left out.", "Every value leaves out spin–orbit coupling, which in r²SCAN narrows the host's gap by 0.03 eV (1%).", "The host was relaxed with its symmetry kept. On a coarser k-mesh that both codes took, VASP's gap with the supercell's PAW files differs from our DFT code's in HSE06 by −0.027 eV (−0.5%), and in DD-RSH-CAM by −0.045 eV (−0.7%). The conduction-band bottom is set by our DFT code's gap, so depths below it from VASP's cells would change by as much against VASP's own.", "DD-RSH-CAM's share of exact exchange comes from the electronic permittivity in r²SCAN, and wasn't made self-consistent. Fitted to the screening in the random-phase approximation on r²SCAN's bands, its inverse range is 1.51 Å⁻¹.", "The search can still miss a lower structure. In 91 settled defects of a random sample, twelve further random starting structures at each charge that they held lowered the least energy at some Fermi level by over 0.1 eV in 11, in r²SCAN's first supercell. The median of those falls was 0.4 eV (17% of the gap), and the largest 1.9 eV. Counting unstable charges too, 27 of 424 states fell by over 0.1 eV. This record's values include no such further random structures.", "To scale any error here, 0.1 eV is 1.8% of this crystal's gap in HSE06. The tests and other runs of ours that the methods' notes cite mostly used earlier builds of the programs."], "on r²SCAN": ["Aligned by the mean electrostatic potential, HSE06's valence-band top lies 0.73 eV below r²SCAN's, and its conduction-band bottom 0.41 eV above r²SCAN's, whose gap is 4.57 eV with the supercell's settings. Unless it is said below, a deep level stays put while those edges move, so its depth changes by that edge's shift.", "With r²SCAN, VASP also relaxed the states that are stable or nearly so in a larger supercell, of 192 atoms whose images lie 14.3 Å apart, and corrected them likewise. That changed their energies by −0.01 eV at +2, −0.03 eV at +1, +0.01 eV at +1 with the hole trapped, −0.01 eV at 0, −0.04 eV at −1 and −0.09 eV at −2. The results include those changes, while the structures and the relaxation that follows a capture are the first cell's. Any other charge takes the change of the nearest one that was repeated without a trapped carrier. Counting from the valence-band top, the first cell alone gave (+2/0) at 0.64 eV; (0/−2) at 3.00 eV. Not all of that is settled.", "The level (0/−2) takes more than one electron at once (negative U), and there the charge −1 lies 0.12 eV higher.", "At a charge of 0, it has 7 O at 2.09 to 2.37 Å, where Zr had 7 O at 2.04 to 2.26 Å. At a charge of +2, it has 6 O at 2.07 to 2.29 Å, where Zr had 7 O at 2.04 to 2.26 Å (of which 1 O is now 3.12 Å away), and one O atom has moved 0.9 Å away from the defect's site, and two O have formed a bond of 1.51 Å. At a charge of −2, it has 7 O at 2.26 to 2.52 Å, where Zr had 7 O at 2.04 to 2.26 Å.", "These energies put the crystal 19 meV per atom above its competing phases of other formulas, which is within the functional's error, so it is taken as level with them, which narrows the chemical potentials' range or fixes them.", "At a charge of −1 the defect can capture an electron from the conduction-band bottom, which frees 2.87 eV. The atoms then move, by 1.6 amu^½ Å in mass-weighted distance, and give 0.92 eV to phonons, so the emission peaks at 1.95 eV. Of that relaxation, 0.30 eV is the correction for the cell's size, mostly for the ions' polarisation beyond it. The motion and its forces are only those within the cell. By the forces that set off that motion, the phonons' mean energy is 67 meV, and so the Huang–Rhys factor is 14. That makes the band 0.59 eV wide at half its height in the cold, and 0.63 eV at 300 K. The two states' parabolas cross 1.0 eV up, which is the classical barrier to capture without light. Any error in HSE06's gap passes into these energies. This capture is at the level (−1/−2), 2.84 eV above the valence-band top and 2.87 eV below the conduction-band bottom. That isn't among the levels above, since the state at a charge of −1 misses being stable by 0.12 eV where it comes nearest. In that state, with one unpaired electron and 48% of the atoms' spin on one Pb and one O, it has 7 O at 2.19 to 2.46 Å, where Zr had 7 O at 2.04 to 2.26 Å. Stiff modes rule the phonons' mean energy, so the Huang–Rhys factor is a lower bound. The electron is taken from its band's edge, though by this method it first traps itself in this crystal, by 0.38 eV, which would lower the zero-phonon line by as much. In our tests of an earlier version of this method in GaN, emission peaks were 0.15 to 0.9 eV too low, or 4 to 26% of its gap.", "At a charge of +2, but for the move of the valence-band top to HSE06's, holes are bound hardly more deeply than in the perfect crystal, if at all, and may lie on the host. So that charge isn't counted. Whether a charge more positive than 0 is stable isn't known, since that turns on an energy that this method can't give.", "These numbers aren't settled, and are only for information. With the Fermi level at the valence-band top, the formation energy came out at −0.29 eV at a charge of +2 and 0.41 eV at +1. Counted from the valence-band top, the runs put the level (+2/0) at 0.64 eV.", "O₂ is taken as no richer than at 1000 K and 1 bar, and all else is at 0 K. With the Fermi level less than 2.25 eV below the conduction-band bottom its energy is below zero, so it would form until it had pushed the Fermi level back.", "HSE06 often makes so wide a gap too narrow, by a few tenths of an eV or, in the widest, by over 2 eV, so levels may lie further from one edge or both than is given, and one just inside the true gap may be missed. The edges' error also passes into the formation energies of charged states, and of those with a shallow or localised carrier.", "The chemical potentials rest on energies at 0 K in r²SCAN, by our DFT code, of the elements, the host and any competing phases, each relaxed within its symmetry and searched for lower magnetic states in small cells. Those phases were picked from lists of known and predicted crystals by earlier calculations and learned potentials' estimates, so one may have been missed. Unmeasured cells that seem to be only the host with a little of the guest weren't counted.", "Between the charges +2 and 0 this Pb's Bader charge changes by only 0.03 e, so the carriers that make that difference probably lie mostly on the host's atoms."], "on HSE06": ["Our DFT code then relaxed the perfect cell and six of the defect's structures in HSE06, on the same lattice. The perfect cell's atoms moved by up to 0.02 Å, which gained 0.13 eV, and the defect's structures were given the same moves beforehand. The valence-band top and the gap of 5.74 eV are HSE06's by our DFT code for the crystal's own cell, whose atoms were relaxed likewise, but on a k-mesh and with its symmetry kept. That widened the gap by 0.03 eV.", "The study in r²SCAN has these doubts. At a charge of +2, but for the move of the valence-band top to HSE06's, holes are bound hardly more deeply than in the perfect crystal, if at all, and may lie on the host. So that charge isn't counted. Whether a charge more positive than 0 is stable isn't known, since that turns on an energy that this method can't give. The hybrid started only from its structures, so a level beside a charge of +2 isn't settled here either.", "At each structure's end our DFT code searched for a lower electronic state, with the net spin free. The atoms were held in that search, so it can miss a state that is lower only once they have moved. For the states that count it found none more than 0.03 eV lower.", "With r²SCAN, VASP also relaxed the states that are stable or nearly so in a larger supercell, of 192 atoms whose images lie 14.3 Å apart, and corrected them likewise. That changed their energies by −0.01 eV at +2, +0.01 eV at +1, −0.01 eV at 0, −0.04 eV at −1 and −0.09 eV at −2. HSE06 wasn't run in that cell, and its energies at those charges are given the same changes. Any other charge takes the change of the nearest one that was repeated without a trapped carrier. Where its own hole is spread and not trapped, that state takes the change of the one without it.", "As the Fermi level rises through the gap, the defect's charge seems to go from +2 to 0, then −2. (+2/0) isn't settled, and came out 0.79 eV above the valence-band top and 4.94 eV below the conduction-band bottom. It takes more than one electron at once (negative U), and there the charge +1 lies 0.42 eV higher. (0/−2) lies 3.04 eV above the valence-band top and 2.70 eV below the conduction-band bottom. It takes more than one electron at once (negative U), and there the charge −1 lies 0.19 eV higher.", "Counting from the valence-band top, the study from r²SCAN's energies, in HSE06's gap of 5.71 eV on r²SCAN's structure, has (+2/0) at 0.64 eV; (0/−2) at 2.96 eV. Not all of that study's levels are settled.", "At a charge of 0, it has 7 O at 2.08 to 2.37 Å, where Zr had 7 O at 2.03 to 2.26 Å. At a charge of +2, it has 6 O at 2.06 to 2.28 Å, where Zr had 7 O at 2.03 to 2.26 Å (of which 1 O is now 3.18 Å away), and one O atom has moved 0.9 Å away from the defect's site, and two O have formed a bond of 1.45 Å. At a charge of −2, it has 7 O at 2.25 to 2.53 Å, where Zr had 7 O at 2.03 to 2.26 Å.", "The defect's own relaxation in HSE06 gained 0.07 eV at +2, 0.02 eV at +1, 0.01 eV at 0, 0.01 eV at −1 and 0.01 eV at −2.", "The following capture's numbers are only for information, and aren't settled, since one of its two states isn't counted as stable. At a charge of −1 the defect can capture an electron from the conduction-band bottom, which frees 2.88 eV. The atoms then move, by 1.7 amu^½ Å in mass-weighted distance, and give 1.05 eV to phonons, so the emission peaks at 1.83 eV. Of that relaxation, 0.31 eV is the correction for the cell's size, mostly for the ions' polarisation beyond it. The motion and its forces are only those within the cell. By the forces that set off that motion, the phonons' mean energy is 70 meV, and so the Huang–Rhys factor is 15. That makes the band 0.64 eV wide at half its height in the cold, and 0.68 eV at 300 K. The two states' parabolas cross 0.80 eV up, which is the classical barrier to capture without light. Any error in HSE06's gap passes into these energies. This capture is at the level (−1/−2), 2.85 eV above the valence-band top and 2.88 eV below the conduction-band bottom. That isn't among the levels above, since the state at a charge of −1 misses being stable by 0.19 eV where it comes nearest. In that state, with one unpaired electron and 46% of the atoms' spin on one Pb and one O, it has 7 O at 2.16 to 2.46 Å, where Zr had 7 O at 2.03 to 2.26 Å.", "HSE06 often makes so wide a gap too narrow, by a few tenths of an eV or, in the widest, by over 2 eV, so levels may lie further from one edge or both than is given, and one just inside the true gap may be missed.", "At a charge of +2, some of the holes are in a bond between the host's own O atoms. In HSE06 the lowest such bond that we found in the perfect crystal, calculated likewise, has its own level (+2/0) 0.65 eV above the valence-band top."], "on DD-RSH-CAM": ["Our DFT code then relaxed the perfect cell and six of the defect's structures in DD-RSH-CAM, on the same lattice. The perfect cell's atoms moved by up to 0.06 Å, which gained 0.25 eV, and the defect's structures were given the same moves beforehand. The valence-band top and the gap of 6.72 eV are DD-RSH-CAM's by our DFT code for the crystal's own cell, whose atoms were relaxed likewise, but on a k-mesh and with its symmetry kept. That widened the gap by 0.06 eV. DD-RSH-CAM's share of exact exchange falls from 100% at short range to 20% at long range, which is the inverse of the crystal's electronic permittivity, and is half way between at 0.3 Å. Where a band edge is made of d levels whose shell isn't full, DD-RSH-CAM's gap can be far too wide: by 1 to 3 eV in the monoxides from MnO to NiO (Liu et al., 2020, J. Phys.: Condens. Matter 32, 015502). In our tests it is 0.7 eV too wide in TiO₂, whose shell is empty, and in LiCoO₂, whose cobalt has no moment, it is 6.5 eV where HSE06 gives 4.2.", "The study in r²SCAN has these doubts. At a charge of +2, but for the move of the valence-band top to HSE06's, holes are bound hardly more deeply than in the perfect crystal, if at all, and may lie on the host. So that charge isn't counted. Whether a charge more positive than 0 is stable isn't known, since that turns on an energy that this method can't give. The hybrid started only from its structures, so a level beside a charge of +2 isn't settled here either.", "At each structure's end our DFT code searched for a lower electronic state, with the net spin free. The atoms were held in that search, so it can miss a state that is lower only once they have moved. For the states that count it found none more than 0.03 eV lower.", "With r²SCAN, VASP also relaxed the states that are stable or nearly so in a larger supercell, of 192 atoms whose images lie 14.3 Å apart, and corrected them likewise. That changed their energies by −0.01 eV at +2, +0.01 eV at +1, −0.01 eV at 0, −0.04 eV at −1 and −0.09 eV at −2. DD-RSH-CAM wasn't run in that cell, and its energies at those charges are given the same changes. Any other charge takes the change of the nearest one that was repeated without a trapped carrier. Where its own hole is spread and not trapped, that state takes the change of the one without it.", "As the Fermi level rises through the gap, the defect's charge seems to go from +2 to 0, then −2. (+2/0) isn't settled, and came out 1.48 eV above the valence-band top and 5.24 eV below the conduction-band bottom. It takes more than one electron at once (negative U), and there the charge +1 lies 0.30 eV higher. (0/−2) lies 3.72 eV above the valence-band top and 3.00 eV below the conduction-band bottom. It takes more than one electron at once (negative U), and there the charge −1 lies 0.20 eV higher.", "Counting from the valence-band top, the study from r²SCAN's energies, in HSE06's gap of 5.7 eV, has (+2/0) at 0.64 eV; (0/−2) at 2.96 eV. That puts (+2/0) 5.07 eV and (0/−2) 2.75 eV below HSE06's conduction-band bottom. Not all of that study's levels are settled.", "At a charge of 0, it has 7 O at 2.07 to 2.40 Å, where Zr had 7 O at 2.03 to 2.29 Å. At a charge of +2, it has 6 O at 2.05 to 2.29 Å, where Zr had 7 O at 2.03 to 2.29 Å (of which 1 O is now 3.22 Å away), and one O atom has moved 1.0 Å away from the defect's site, and two O have formed a bond of 1.44 Å. At a charge of −2, it has 7 O at 2.25 to 2.56 Å, where Zr had 7 O at 2.03 to 2.29 Å.", "The defect's own relaxation in DD-RSH-CAM gained 0.10 eV at +2, 0.05 eV at +1, 0.02 eV at 0, 0.02 eV at −1 and 0.03 eV at −2.", "The following capture's numbers are only for information, and aren't settled, since one of its two states isn't counted as stable. At a charge of −2 the defect can capture a hole from the valence-band top, which frees 3.53 eV. The atoms then move, by 1.8 amu^½ Å in mass-weighted distance, and give 1.07 eV to phonons, so the emission peaks at 2.46 eV. Of that relaxation, 0.32 eV is the correction for the cell's size, mostly for the ions' polarisation beyond it. The motion and its forces are only those within the cell. By the forces that set off that motion, the phonons' mean energy is 64 meV, and so the Huang–Rhys factor is 17. That makes the band 0.62 eV wide at half its height in the cold, and 0.67 eV at 300 K. The two states' parabolas cross 1.4 eV up, which is the classical barrier to capture without light. Any error in DD-RSH-CAM's gap passes into these energies. This capture is at the level (−1/−2), 3.53 eV above the valence-band top and 3.19 eV below the conduction-band bottom. That isn't among the levels above, since the state at a charge of −1 misses being stable by 0.20 eV where it comes nearest. In that state, with one unpaired electron and 48% of the atoms' spin on one Pb and one O, it has 7 O at 2.16 to 2.50 Å, where Zr had 7 O at 2.03 to 2.29 Å.", "At a charge of +2, some of the holes are in a bond between the host's own O atoms. In DD-RSH-CAM the lowest such bond that we found in the perfect crystal, calculated likewise, has its own level (+2/0) 1.34 eV above the valence-band top."]}, "run_times": ["HSE06 single point, with a search for lower states, in our DFT code, 2 runs (96 atoms): 480 to 774 s each on 8 vCPUs (AMD EPYC, Intel Xeon).", "HSE06 relaxation, with a search for lower states, in our DFT code, 7 runs (96 atoms): 505 to 3,697 s each on 8 vCPUs (AMD EPYC, Intel Xeon).", "HSE06 band edges of the host in our DFT code (12 atoms): 17 s on 16 vCPUs (AMD EPYC).", "HSE06 relaxation of the host's own cell in our DFT code (12 atoms): 60 s on 8 vCPUs (Intel Xeon).", "HSE06 band edges of the host in our DFT code (12 atoms): 54 s on 8 vCPUs (Intel Xeon).", "DD-RSH-CAM single point, with a search for lower states, in our DFT code, 2 runs (96 atoms): 1,252 to 1,305 s each on 8 vCPUs (AMD EPYC).", "DD-RSH-CAM relaxation, with a search for lower states, in our DFT code, 7 runs (96 atoms): 1,147 to 8,905 s each on 8 vCPUs (AMD EPYC, Intel Xeon).", "DD-RSH-CAM band edges of the host in our DFT code (12 atoms): 31 s on 16 vCPUs (AMD EPYC).", "DD-RSH-CAM relaxation of the host's own cell in our DFT code (12 atoms): 119 s on 8 vCPUs (AMD EPYC).", "DD-RSH-CAM band edges of the host in our DFT code (12 atoms): 67 s on 8 vCPUs (AMD EPYC).", "HSE06 single point of a reference in our DFT code, 2 runs (1 to 2 atoms): 18 to 41 s each on 8 vCPUs (AMD EPYC).", "r²SCAN single point, with a search for lower states, in our DFT code, 4 runs (96 atoms): 56 to 83 s each on 8 vCPUs (AMD EPYC).", "r²SCAN single point of a reference in our DFT code, 2 runs (1 to 2 atoms): 4 to 8 s each on 8 vCPUs (AMD EPYC).", "G₀W₀ of the host in our DFT code (12 atoms): 27 s on 16 vCPUs (AMD EPYC).", "G₀W₀ of a doped supercell in our DFT code, 2 runs (96 atoms): 126 to 131 s each on 16 vCPUs (Intel Xeon)."]}